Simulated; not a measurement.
{"formula": "TlInSe2", "space_group": "I4/mcm", "property": "band gap", "method": {"name": "HSE06, without phonons or spin–orbit coupling, but for the values that name the coupling", "program": "dft", "known_error": "In our tests on 56 compounds of Tl, Pb or Bi, HSE06 without spin–orbit coupling missed the measured gap by 0.5 eV on average, and was usually too wide."}, "notes": ["The change that spin–orbit coupling makes to the gap is from HSE06 made self-consistent with it.", "In our tests on 16 gaps under 4 eV, HSE06 with the coupling was 0.2 eV narrower than measured on average, and it can be 1 eV narrower in an ionic crystal.", "Coordinates of k are in the reciprocal axes of the conventional cell."], "structure": {"cell": {"a": 8.06, "c": 6.858}, "sites": [["Tl", "4a", 0, 0, 0.25], ["In", "4b", 0, 0.5, 0.25], ["Se", "8h", 0.1736, 0.6736, 0]], "relaxed_in": "r²SCAN+rVV10", "starting_structure": "a measured one from the Crystallography Open Database"}, "values": {"band_gap_eV": 1.1, "gap_type": "direct", "valence_top_at": "zone-boundary point k = (1, 0, 0)", "conduction_bottom_at": "zone-boundary point k = (1, 0, 0)", "least_direct_gap_eV": 1.1, "band_gap_with_spin_orbit_eV": 0.89, "least_direct_gap_with_spin_orbit_eV": 0.89}, "measured": ["The measured band gap is 1.18 eV, at 300 K, taken here to be of the form with space group I4/mcm (quoted by Martynyuk-Lototska et al., Phase Transitions, 2019).", "A measured gap includes the effects of vibrations and of spin–orbit coupling, which usually narrow it, and an optical one is lower again by the exciton's binding. Where the gap is indirect, a value that isn't said to be direct or indirect may be the lowest direct gap.", "Measured: band gap 1.21 eV (single crystal, indirect).", "Measured: band gap 1.12 eV (thermal gap from electrical transport).", "Measured: smallest direct gap 1.36 eV (TlSe type, single crystal, forbidden direct transition fit, optical absorption).", "Measured: smallest direct gap 1.36 eV (TlSe type, single crystal, forbidden direct transition, extrapolated to zero pressure, optical absorption)."], "ground_state": {"method": "r²SCAN+rVV10", "program": "dft", "energy_above_hull_meV_per_atom": 0, "band_gap_eV": 0.92, "band_gap_with_spin_orbit_eV": 0.7, "magnetic_order": "none"}, "run_times": {"this_property": ["HSE06 single point with band energies, 2 runs (8 atoms): 13 s (3×3×3 k-mesh, bands at 1 k-point) and 23 s (4×4×4 k-mesh, bands at 2 k-points) on 16 vCPUs (AMD EPYC).", "HSE06+SOC single point with band energies (8 atoms, 3×3×3 k-mesh, bands at 1 k-point): 1.7 min on 16 vCPUs (AMD EPYC).", "Together these used 36 vCPU-minutes."]}}